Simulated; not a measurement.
{"film": "amorphous In–Ga–Zn oxide (In:Ga:Zn = 2:2:1)", "defect": "one added H", "series": "Added H atoms in amorphous In–Ga–Zn oxide (In:Ga:Zn = 2:2:1), from site to site", "method": "Plane-wave PAW DFT in our DFT code, at the one k-point (¼, ¼, ¼) and at the film's own fixed lattice. r²SCAN found the structures, with the middle of a smooth cutoff at 330 eV in the searches and then at 540 eV. HSE06, DD-PBE0 and HISS are single points at those structures, at 510 eV. DD-PBE0 has 1/ε∞ = 0.278 of exact exchange, by the film's calculated ε∞, and HISS is a double range-separated hybrid. An even number of electrons was relaxed without spin, and then tested for a lower magnetic state in r²SCAN, but in the hybrids only at saddles with a narrow gap. \"HSE06, relaxed\" is no single point, but has each structure converged again in HSE06. At each charge DFT relaxed starting structures about the site, and for a full shell that stayed there a learned potential proposed more. The lowest form at the site was taken, which needn't be the lowest in the cell. Where hops were searched, it then settled, step by step, into any lower minimum that it reaches with its electrons kept, either over less than 0.2 eV or, if that minimum is no hop away, by a way no higher than its lowest hop. Values are for the settled form unless they say otherwise. H was searched throughout one sphere, of radius 3.5 Å about an O, so its forms lie at different places. At +1 it's a hydroxyl. At −1 it was searched as H⁻ on metal, and separately as a hydroxyl beside two electrons that metals trap within 4.2 Å of the H, and a level takes the lower of those in each method unless it says otherwise. That second search mostly began by drawing two metals together as the O between them made way. It had no learned potential, hops or settling, so how fast its form arises is unknown, and charge 0 wasn't started from it. A formation energy has the Fermi level at the conduction edge, counts O from ½O₂ and H from ½H₂ at rest, and has Kumagai and Oba's correction for a charge's images. A level (q/q′) is the Fermi level at which those charges tie. Levels are counted from the same method's conduction edge in the perfect cell, with its atoms at rest, so a negative one is in the gap and a positive one in the band. That edge is at Γ, from a 2×2×2 mesh. Electrons that spread over more than a quarter of the atoms are the band's, and give no value. Atoms' shares and charges, lengths and harmonic wavenumbers are r²SCAN's. A free energy adds the ideal gas and three modes for each atom that comes or goes, and no other change in the film's vibrations or edges. To see whether the glass itself had relaxed, each full shell's form was undone, with any missing O put back in the best of up to 25 holes. A form one hop away wasn't, and may include such a gain. It's the end of one of the lowest few hops, and others may end lower. In, Ga and Zn count as bonded to O within 2.65, 2.35 and 2.5 Å, and to H within 2.45, 2.2 and 2.25. A bond to O is broken or made if it passes that by 0.15 Å on both sides. Coordinates are in Å from the O, the vacant site, the H or the middle of two H.", "film's_making": "The film is modelled by 8 cubic, periodic and stoichiometric cells of 168 atoms, with no surface and no hydrogen of their own. A learned potential cooled each from a melt, at 10 K/ps from 1,900 to 700 K, at no pressure. r²SCAN relaxed the cells to zero pressure, though a cube keeps a shear stress of about 1 GPa, and aged them: it put a vacancy (neutral, and +2) or a proton at each O, or a hydride beside each metal atom, relaxed, undid that and relaxed again, and kept any form that was over 0.04 eV lower with no O–O or metal–metal bond. A wider search can still find lower ones. A sputtered or ALD film isn't made so, and its structure may differ.", "known_errors": "At 34 sites r²SCAN's search was repeated with twice the effort and another seed. Of their 60 forms, 49 kept their energy within 0.05 eV. Seven came out lower, by up to 0.4 eV (about 30% of r²SCAN's gap), and four higher, by up to 0.75. Forms in five compositions were relaxed again in cells eight times as large, in r²SCAN at the lower cutoff and with no new search. Some bare vacancies then gave their electrons to the band, and fell by 0.4 to 1.5 eV (30% of r²SCAN's gap or more), so the small cell can hold forms that a film wouldn't. They were all three neutral ones whose filled level lay within 0.3 eV of the conduction edge, three of 13 from there to 0.7, and seven of nine at +1 within 0.6, but none of 13 deeper forms. With electrons kept at the defect, 39 levels moved by 0.05 eV (root mean square; 4% of that gap), and 81 formation energies by 0.06, but 20 others, in which more than five atoms move over 0.5 Å, by 0.18 (15%). At the same structures, 16 r²SCAN levels differed in VASP by 0.04 eV, and 40 formation energies by 0.07 (root mean squares; 3 and 5% of the gap). From each method's conduction edge, 29 levels lay on average 0.57 eV higher in r²SCAN than in the RPA with G₀W₀'s edge, and 0.40 higher in HSE06 (19 and 14% of G₀W₀'s gap). DD-PBE0's and HISS's differed from the RPA's by 2 and 5% of it (root mean squares), though their gaps are 17% wider. Those tests were made before the hydroxyl was searched at −1. With about twice the starts its energy stayed within 0.05 eV at 17 of 24 sites, fell at six, by up to 0.3 eV (about 25% of r²SCAN's gap), and rose at one, by 0.4. A site then also starts from the whole cell's other minima, which lowered about one in eight, by a median of 0.3 eV and up to 1.2. Others may be missed by as much. In cells eight times as large, 20 forms with two electrons trapped beside one H were relaxed again too. Five of the nine whose filled level lay over r²SCAN's conduction edge or within 0.3 eV of it gave them to the band, but none of 11 deeper ones. With their electrons kept, their levels moved by 0.05 eV (root mean square; 3% of r²SCAN's gap). With the hydroxyl, 13 r²SCAN levels differed in VASP by 0.02 eV (2% of the gap), and 11 lay on average 0.57 eV over the RPA's, HSE06's 0.36 over, DD-PBE0's 0.04 under and HISS's 0.06 over (19, 12, 1 and 2% of G₀W₀'s gap). The correction for images puts its whole charge at the H, which by a model of two point charges lowers its level by about 0.02 eV.", "lab_check": "We found no measured thermodynamic level or formation energy of this defect in an amorphous film, so those and their trends with composition are unchecked. r²SCAN and HSE06 make H a shallow donor in crystalline ZnO, In₂O₃ and β-Ga₂O₃, as H or muonium is observed to be, while DD-PBE0 and HISS put its (+1/−1) level 0.3 eV under β-Ga₂O₃'s conduction edge. In dense amorphous InGaZnO₄ each method makes the lowest H⁺ stabler than the lowest H⁻ up to the conduction edge, in all eight cells, and in HSE06 no neutral atom was stable at any of 58 sites, as measured carriers and muons imply. A hydroxyl beside two trapped electrons, which was searched after that check, is stabler than the cell's lowest H⁺ at the edge in one of them in DD-PBE0 and HISS, and in none in r²SCAN or HSE06. With no bar set, H⁻'s filled level there (at the 50 or so sites where it stood out from the valence band) was on average 27% shallower in HSE06 than a measured state that grows with H but may be OH's, and 3 to 6% deeper in HISS and DD-PBE0. Five of hydrogen's harmonic wavenumbers in crystalline ZnO and In₂O₃ were 5.3% from measured ones in r²SCAN (root mean square, with the stretches' anharmonicity taken out), which just misses our bar of 5%. HSE06's gap of amorphous InGaZnO₄ is 21% under measured ones, and DD-PBE0's and HISS's are 8 to 9% over.", "cell": {"atoms": "In28 Ga28 Zn14 O98", "side_Å": 12.82, "film's_density_g/cm³": 5.88}, "site": "cell 5, site 118, an O that was chosen at random, apart from its cell's others", "cell's_gap_eV": {"r²SCAN": 1.34, "HSE06": 2.47, "DD-PBE0": 3.44, "HISS": 3.39, "HSE06, relaxed": 2.51}, "calculated_static_permittivity_in_the_correction": 12.5, "charges": [{"charge": "+1", "starting_structures": "59, of which 14 went to another place or bonding", "hydrogen_is": "a hydroxyl", "hydrogen": [{"nearest_O_Å": 0.973, "next_O_Å": 2.33, "between_those_O_Å": 3.09, "nearest_O's_metals": "Ga at 2.08 Å (5 O), In at 2.23 Å (6 O), In at 2.33 Å (5 O)", "Bader_charge_e": 0.62}], "from_the_chosen_site_Å": 2.56, "film's_change": {"furthest_move": "Zn by 0.83 Å", "move_over_0.5_Å": "1 Zn", "bonds_broken": "2 Ga–O and 1 Zn–O", "bonds_made": "1 In–O and 1 Zn–O"}, "atoms_within_3.5_Å_xyz": "H 0.00 0.00 0.00; O -0.10 -0.94 -0.22; O -0.89 1.98 -0.87; O 1.42 1.67 0.88; Ga -0.49 0.81 -2.34; O 1.32 0.91 -2.06; In -0.58 -1.96 1.82; O -1.83 1.03 1.76; Ga -1.56 -1.99 -1.26; Zn 2.32 0.09 1.63; O 0.83 -0.71 2.62; In 1.57 -2.31 -0.80; Ga 1.82 2.18 -0.82; O 2.88 -0.90 0.04; O -1.64 -0.67 -2.60; Ga -1.78 2.60 0.63; O -2.12 -2.43 0.46", "H's_wavenumbers_cm⁻¹": [3606, 845, 679], "formation_energy_eV": {"r²SCAN": -0.74, "HSE06": -0.58, "DD-PBE0": -0.19, "HISS": -0.31, "HSE06, relaxed": -0.54}, "of_which_the_images'_correction_in_r²SCAN_eV": 0.11, "to_add_for_a_free_energy_eV": {"for its H, against 0.05 bar of H₂": {"100 °C": 0.43, "250 °C": 0.55}}}, {"charge": "0", "searched_without": "any start from the hydroxyl beside trapped electrons, which with one electron may be a form too, and the lowest", "starting_structures": "2, of which 2 gave electrons to the conduction band", "no_form": "r²SCAN found none here, and the hybrids weren't tried."}, {"charge": "−1", "searched_as": "H⁻ on metal", "starting_structures": "45, of which 6 went to another place or bonding and 18 gave electrons to the conduction band", "hydrogen_is": "H on metal", "hydrogen": [{"nearest_O_Å": 2.324, "its_metals": "Ga at 1.63 Å (4 O), In at 1.91 Å (5 O)", "Bader_charge_e": -0.46}], "from_the_chosen_site_Å": 2.72, "film's_change": {"furthest_move": "O by 1.47 Å", "move_over_0.5_Å": "1 O", "bonds_broken": "1 Ga–O"}, "atoms_within_3.5_Å_xyz": "H 0.00 0.00 0.00; Ga 1.30 -0.83 0.52; In -1.46 1.11 0.55; O 2.10 0.98 0.18; O -1.76 0.46 -1.60; O -2.25 -0.80 0.73; O 0.28 -1.66 1.90; Ga -2.08 -1.41 -1.07; O 1.62 -2.11 -0.79; O -0.14 2.88 0.53; Zn 2.11 1.39 -1.73; O 1.28 -0.03 -2.88; Ga -1.47 -2.28 1.64; Ga 1.60 2.46 1.40; O -0.97 -1.96 -2.44; O 2.90 -1.22 1.44; O 1.60 1.16 2.86; In -0.78 -0.06 -3.40", "H's_wavenumbers_cm⁻¹": [1841, 867, 694], "highest_filled_Kohn–Sham_level_with_over_8%_on_H,_where_near_or_over_the_valence_edge_eV": {"r²SCAN": -1.06, "HSE06": -1.95, "DD-PBE0": -2.89, "HISS": -2.78, "HSE06, relaxed": -1.93}, "formation_energy_eV": {"r²SCAN": 1.65, "HSE06": 1.63, "DD-PBE0": 1.24, "HISS": 1.34, "HSE06, relaxed": 1.59}, "of_which_the_images'_correction_in_r²SCAN_eV": 0.12, "to_add_for_a_free_energy_eV": {"for its H, against 0.05 bar of H₂": {"100 °C": 0.33, "250 °C": 0.45}}}, {"charge": "−1", "searched_as": "a hydroxyl beside two trapped electrons", "starting_structures": "99, of which 72 gave electrons to the conduction band, 5 went to another place or bonding and 2 trapped their charge elsewhere in the film. The structure given was relaxed from a minimum of another search in this cell", "hydrogen_is": "a hydroxyl", "hydrogen": [{"nearest_O_Å": 0.972, "next_O_Å": 2.51, "between_those_O_Å": 3.17, "nearest_O's_metals": "Ga at 2.06 Å (5 O), Ga at 2.06 Å (5 O), In at 2.27 Å (6 O)", "Bader_charge_e": 0.61}], "trapped_electrons": {"of_the_highest_filled_level": "In with 5 O has 17% (and gains 0.55 e), In with 4 O has 14% (and gains 0.48 e)", "closest_of_those_metals": "In–In at 2.82 Å, against 3.49 in the perfect film"}, "from_the_chosen_site_Å": 2.7, "film's_change": {"furthest_move": "O by 1.52 Å", "move_over_0.5_Å": "2 O and 1 In", "bonds_broken": "2 In–O and 1 Ga–O", "bonds_made": "1 In–O"}, "atoms_within_3.5_Å_xyz": "H 0.00 0.00 0.00; O 0.08 -0.48 -0.84; Ga -0.32 0.95 -2.27; O 1.51 1.84 0.79; O -0.80 2.22 -0.94; O -1.89 -1.85 0.33; Ga -1.42 -1.74 -1.44; O 0.88 -0.55 2.48; O -1.75 1.28 1.72; In 1.63 -2.14 -0.89; Zn 2.39 0.23 1.54; In -0.63 -2.06 2.07; O 2.97 -0.71 -0.08; O 1.50 1.33 -2.31; Ga 1.95 2.39 -0.89; O -1.57 -0.45 -2.83; Ga -1.66 2.82 0.56; O 1.06 -3.04 1.03", "H's_wavenumbers_cm⁻¹": [3647, 889, 686], "trapped_electrons'_Kohn–Sham_level_eV": {"r²SCAN": 0.25, "HSE06": -0.18, "DD-PBE0": -0.98, "HISS": -0.55, "HSE06, relaxed": -0.46}, "formation_energy_eV": {"r²SCAN": 1.43, "HSE06": 1.17, "DD-PBE0": 0.77, "HISS": 0.84, "HSE06, relaxed": 1.11}, "of_which_the_images'_correction_in_r²SCAN_eV": 0.1, "to_add_for_a_free_energy_eV": {"for its H, against 0.05 bar of H₂": {"100 °C": 0.44}}, "relaxed_at_+1,_in_r²SCAN_at_the_lower_cutoff": {"over_the_form_given_at_+1_eV": 0.14, "film's_furthest_atom_from_its_first_place_Å": 0.44}}], "level_(+1/−1)_from_the_conduction_edge_eV": {"r²SCAN": 1.09, "HSE06": 0.87, "DD-PBE0": 0.48, "HISS": 0.57, "HSE06, relaxed": 0.82}, "that_level_with_each_form_at_−1_eV": {"searched as H⁻ on metal": {"r²SCAN": 1.19, "HSE06": 1.11, "DD-PBE0": 0.71, "HISS": 0.82, "HSE06, relaxed": 1.07}, "searched as a hydroxyl beside two trapped electrons": {"r²SCAN": 1.09, "HSE06": 0.87, "DD-PBE0": 0.48, "HISS": 0.57, "HSE06, relaxed": 0.82}}, "stable_charge_at_the_conduction_edge,_before_any_hop": {"r²SCAN": "+1", "HSE06": "+1", "DD-PBE0": "+1", "HISS": "+1", "HSE06, relaxed": "+1"}, "those_methods_agree_on_it": true, "notes": ["In the second form at −1, in r²SCAN and HSE06, the highest filled level lies over the conduction edge or within 0.3 eV of it, so in a larger cell the band may take its electrons."], "note_on_the_runs": "A run of rough relaxations has up to four, with the time of all and the steps of the longest.", "run_times": ["rough r²SCAN relaxations of a search, in our DFT code, 33 runs (168 to 169 atoms): 48 to 552 s each on 8 vCPUs (AMD EPYC, Intel Xeon).", "relaxations with a learned potential, and not DFT, 2 runs (169 atoms): 6 to 7 s each on one shared H100.", "r²SCAN relaxation and single point, in our DFT code, 5 runs (168 to 169 atoms): 196 to 353 s each on 8 vCPUs (AMD EPYC, AMD EPYC 9755).", "single points in HSE06, DD-PBE0, HISS, with the search for lower states, in our DFT code, 3 runs (168 to 169 atoms): 37 to 46 s each on one H200.", "HSE06 relaxation and single point, in our DFT code, 2 runs (169 atoms): 28 to 30 s each on one H100.", "r²SCAN force constants by finite differences, in our DFT code, 3 runs (169 atoms): 247 to 626 s each on 8 vCPUs (AMD EPYC, AMD EPYC 9755).", "HSE06 relaxation and single point, in our DFT code, 2 runs (168 to 169 atoms): 19 to 30 s each on one H200.", "the molecule H₂ in each method, in our DFT code (2 atoms): 50 s on one H200.", "rough r²SCAN relaxations of a search, in our DFT code, 28 runs (168 to 169 atoms): 150 to 2,196 s each on 4 vCPUs (AMD EPYC, AMD EPYC 9755, Intel Xeon).", "single points in HSE06, DD-PBE0, HISS, with the search for lower states, in our DFT code (169 atoms): 43 s on one H100.", "single points in r²SCAN, HSE06, DD-PBE0, HISS, with the search for lower states, in our DFT code (168 atoms): 125 s on one H200.", "single points in HSE06, with the search for lower states, in our DFT code (168 atoms): 35 s on one H200."]}